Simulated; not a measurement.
{"formula": "LaAg4ZnAl2", "space_group": "R-3m", "property": "electric field gradients and quadrupole couplings", "method": {"name": "r²SCAN", "program": "dft", "known_error": "In our tests on 74 crystals, 83 quadrupole couplings of various elements lay typically 10% from the measured ones, and within 25% four times in five, though small ones can be far off."}, "notes": ["The gradients are for atoms at rest. Vzz is the tensor's principal value of largest size. A coupling is the size of eQVzz/h, for the isotope's tabulated quadrupole moment Q (Stone, IAEA, INDC(NDS)-0833, 2021). A site's number counts its element's sites in the structure's order."], "caution": "Some of these results are doubtful; see the notes after them.", "values": {"sites": {"La": {"Vzz_1e21_V_per_m2": -0.72, "asymmetry": 0.0, "isotope": "139La", "quadrupole_coupling_size_MHz": 3.6, "highest_NQR_line_MHz": 0.771}, "Ag1": {"Vzz_1e21_V_per_m2": 0.02}, "Ag2": {"Vzz_1e21_V_per_m2": 2.77, "asymmetry": 0.0}, "Zn": {"Vzz_1e21_V_per_m2": 0.67, "asymmetry": 0.0, "isotope": "67Zn", "quadrupole_coupling_size_MHz": 1.97, "highest_NQR_line_MHz": 0.591}, "Al": {"Vzz_1e21_V_per_m2": 0.71, "asymmetry": 0.0, "Vzz_axis": "along c", "isotope": "27Al", "quadrupole_coupling_size_MHz": 2.51, "highest_NQR_line_MHz": 0.753}}}, "structure": {"cell": {"a": 4.455, "c": 27.35}, "sites": [["La", "3a", 0, 0, 0], ["Ag", "6c", 0, 0, 0.1356], ["Ag", "6c", 0, 0, 0.4055], ["Zn", "3b", 0, 0, 0.5], ["Al", "6c", 0, 0, 0.243]], "relaxed_in": "r²SCAN", "starting_structure": "a calculated one from the Alexandria database"}, "ground_state": {"method": "r²SCAN", "program": "dft", "energy_above_hull_meV_per_atom": 113, "magnetic_order": "none"}, "notes_on_the_results": {"notes": ["By Löwdin's projections, Al's p orbital along the axis of Vzz holds 0.96 electrons, and the two across it 0.93 each on average. These counts move charge from anions to cations, so they compare only between sites with like neighbours, and to about 0.03 electron. In our tests an imbalance of under 0.2 electron followed the gradient poorly.", "At La, Ag1, Ag2 and Zn, a coarser mesh of k-points may change the gradient by up to a quarter, or by 0.04 × 10²¹ V/m² where it is small.", "At Ag1 the asymmetry comes out as 0.00. Only Vzz is given as a value, and it shows only that the gradient is near zero, since in a metal so small a one may be mostly the k-mesh's noise."]}, "run_times": {"this_property": ["r²SCAN single point with electric field gradients, 2 runs (8 atoms): 9 s (1,372 k-points) and 16 s (2,700 k-points) on 16 vCPUs (AMD EPYC).", "r²SCAN single point (8 atoms, 722 k-points): 21 s on 4 vCPUs (Intel Xeon).", "Together these used 8.1 vCPU-minutes."]}}